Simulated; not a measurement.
{"formula": "FeRhIrGa", "space_group": "F-43m", "property": "orbital make-up of the electronic states", "method": {"name": "r²SCAN, with Löwdin's projections of the states", "program": "our DFT code", "known_error": "In our tests on 61 crystals, our DFT code and VASP agreed within 0.05 eV on a centre and 1 point on a share nine times in ten, but another choice of orbitals often changes a share by 10 to 60% of itself, and typically moves a centre by 0.1 eV, or by 0.3 for an early metal's d and 0.7 for a metal's p."}, "notes": ["Our DFT code projects the states on free atoms' orbitals, made orthogonal by Löwdin's method, and our own script averages over energy, so counts and shares are approximate.", "A shell's centre is the mean energy of the middle 80% of its filled states, over all its element's atoms, and its marks are the means around their 10% and 90% points. Its count includes its share of the bonds, so a formally empty shell has one too.", "Energies are from the Fermi level, and states are counted down to −12 eV, or −17 for Ga 4s and Ga 4p. A shell may have gaps between its marks, so its centre is a mean and needn't be a level. Weight in a distant band can pull a mark far out, and the centre too.", "Densities of states are of both spins, and are converged to about 5%, except beside narrow peaks and in dips. Those at the Fermi level are averaged over about 0.1 eV, so beside a steep edge they take in its tail.", "The rest of the states lies in shells that aren't named, such as most elements' outer s, or in no orbital, as between the atoms. Most metals' empty p shells aren't projected on, so their neighbours' counts and shares take in part of that weight.", "These states are calculated without spin–orbit coupling, which would split Ir 5d.", "The remaining notes are on the crystal's structure and ground state.", "r²SCAN puts the magnetic metals Cr, Fe and Co too low in energy beside many of their compounds, so one that has been made can seem unstable, most of all where that element is among its competing phases.", "r²SCAN can give a metal moments that are too large, or that the real one lacks, and can choose the wrong order."], "values": {"filled_shells": {"Fe 3d": {"electrons_per_atom": 6.4, "centre_eV": -4.38, "lower_mark_eV": -6.2, "upper_mark_eV": -2.0}, "Rh 4d": {"electrons_per_atom": 8.4, "centre_eV": -3.44, "lower_mark_eV": -6.0, "upper_mark_eV": -1.6}, "Ir 5d": {"electrons_per_atom": 8.1, "centre_eV": -3.68, "lower_mark_eV": -6.1, "upper_mark_eV": -1.6}, "Ga 4s": {"electrons_per_atom": 1.2, "centre_eV": -8.3, "lower_mark_eV": -10.1, "upper_mark_eV": -3.3}, "Ga 4p": {"electrons_per_atom": 2.4, "centre_eV": -4.89, "lower_mark_eV": -7.5, "upper_mark_eV": -1.9}}, "states_at_the_fermi_level_per_eV_per_atom": 0.53, "mean_states_per_eV_per_atom_in_ranges_from_the_fermi_level": {"−1.5 to 0 eV": 0.3, "−0.3 to 0 eV": 0.28, "0 to 0.3 eV": 1.09, "0 to 1.5 eV": 0.99}, "shares_at_the_fermi_level_percent": {"Fe 3d": 42, "Rh 4d": 29, "Ir 5d": 13, "Ga 4p": 7, "Ga 4s": 1, "the rest": 8}, "states_at_the_fermi_level_per_eV_per_atom_of_its_element": {"Fe 3d": 0.9, "Rh 4d": 0.61, "Ir 5d": 0.28, "Ga 4s": 0.02, "Ga 4p": 0.16}}, "structure": {"cell": {"a": 6.009}, "sites": [["Fe", "4a", 0, 0, 0], ["Rh", "4c", 0.25, 0.25, 0.25], ["Ir", "4d", 0.75, 0.75, 0.75], ["Ga", "4b", 0.5, 0.5, 0.5]], "relaxed_in": "r²SCAN", "starting_structure": "a calculated one from the Alexandria database"}, "ground_state": {"method": "r²SCAN", "program": "our DFT code", "energy_above_hull_meV_per_atom": 1, "magnetic_order": "ferromagnetic"}, "notes_on_the_results": {"notes": ["Within 1.5 eV of the Fermi level the density of states, per eV and atom and averaged over about 0.1 eV, is highest (1.45) at +1.05 eV. It stays above half of that from +0.08 to +1.23 eV. Within 1.5 eV of the Fermi level it is lowest (0.082) at −0.40 eV."]}, "run_times": {"this_property": ["Our DFT code, r²SCAN single point with density of states (4 atoms, 10×10×10 k-mesh, 19×19×19 k-mesh for the density of states, spin-polarised): 50 s on 4 vCPUs (AMD EPYC)."]}}